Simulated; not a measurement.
{"formula": "CaSc2Se4", "space_group": "Cmcm", "property": "elastic stiffness", "method": {"name": "r²SCAN, from the stresses under strains of about 1% with the atoms relaxed, at 0 K", "program": "dft", "known_error": "In our tests of r²SCAN on semiconductors and insulators without moments, the bulk modulus was typically 6% from the measured one (167 crystals), and the shear modulus 4%, mostly too high (57)."}, "notes": ["The constants are the independent ones, in Voigt's notation, with x along a and y in the plane of a and b.", "The first three moduli are a polycrystal's, as Hill's means of Reuss's and Voigt's bounds, and they give the sound speeds and the Debye temperature. The hydrostatic bulk modulus is a single crystal's, in the limit of zero pressure. The minimum conductivity is Cahill's estimate of what vibrations alone would carry in the same solid fully disordered, at high temperature, and isn't the crystal's.", "An elastically stable crystal can still have unstable vibrations."], "caution": "The crystal's structure or ground state is in some doubt; see the notes after the results.", "structure": {"cell": {"a": 3.895, "b": 12.786, "c": 13.386}, "sites": [["Ca", "4c", 0, 0.1127, 0.25], ["Sc", "8f", 0, 0.3657, 0.0688], ["Se", "4a", 0, 0, 0], ["Se", "4c", 0, 0.4468, 0.25], ["Se", "8f", 0, 0.2714, 0.6144]], "relaxed_in": "r²SCAN", "starting_structure": "a calculated one from the Alexandria database"}, "values": {"bulk_modulus_GPa": 65.1, "shear_modulus_GPa": 34.9, "young_modulus_GPa": 88.8, "poisson_ratio": 0.27, "elastically_stable": true, "elastic_constants_GPa": {"C11": 130, "C12": 39.0, "C13": 35.4, "C22": 106, "C23": 46.6, "C33": 108, "C44": 26.9, "C55": 30.1, "C66": 47.8}, "density_g_per_cm3": 4.44, "hydrostatic_bulk_modulus_GPa": 65.0, "bulk_modulus_bounds_GPa": [65.0, 65.1], "shear_modulus_bounds_GPa": [34.0, 35.8], "universal_anisotropy_index": 0.28, "bulk_over_shear_modulus": 1.86, "young_moduli_along_x_y_z_GPa": [112, 81.3, 84.7], "linear_compressibilities_along_x_y_z_per_TPa": [4.6, 5.34, 5.44], "longitudinal_sound_speed_km_per_s": 5.01, "transverse_sound_speed_km_per_s": 2.8, "mean_sound_speed_km_per_s": 3.12, "debye_temperature_K": 323, "minimum_lattice_thermal_conductivity_W_per_m_K": 0.71}, "ground_state": {"method": "r²SCAN", "program": "dft", "energy_above_hull_meV_per_atom": 26, "magnetic_order": "none"}, "notes_on_the_results": {"notes": ["The remaining notes are on the crystal's structure and ground state.", "Another structure of this formula, one built by analogy with a form of CaSc₂S₄, in space group Pnma, lies 12 meV per atom below the crystal.", "At its size, the gap in r²SCAN is typically 20 to 40% too narrow, by our tests, and can be under half the real one."]}, "run_times": {"this_property": ["r²SCAN relaxation in a fixed cell for the elastic constants, 7 runs (14 atoms, 225 k-points): from 19 s (4 steps) to 87 s (5 steps) on 16 vCPUs, summing to 5.7 min.", "r²SCAN single point for the elastic constants (14 atoms, 225 k-points): 37 s on 16 vCPUs (Intel Xeon).", "Together these used 1.7 vCPU-hours."]}}